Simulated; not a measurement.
{"formula": "BaMnFeF7", "space_group": "Cc", "property": "magnetic ground state among collinear orders", "method": {"name": "r²SCAN+U (U = 1.7 eV on Mn and 2.5 eV on Fe)", "program": "dft", "known_error": "On oxides and halides with a U in our tests, it told rightly whether a magnet has a net moment or is an antiferromagnet in 158 of 184, missed measured ordered moments by 0.3 μB on average, and gave an order to 10 of 11 that really have none. Its competing phases and elements may have used any of our builds. Put on one zero, their energies agreed within 0.13 meV per atom in nine of ten, but about one magnetic run in fifty ended in another state."}, "notes": ["The moments are spins alone, and a site's is that within a sphere whose radius is about 0.4 of its atom's shortest bond.", "A label such as F1 counts that element's sites, in the structure's order.", "In our tests on five chlorides and bromides, the gap in r²SCAN with a U was up to 1.5 eV too narrow. We have tested no fluoride, whose gap may be several eV too narrow."], "caution": "Some of these results are doubtful; see the notes after them.", "values": {"magnetic_order": "antiferromagnetic", "kind_of_order_is_decided_in_this_method": true, "net_moment_μB_per_formula_unit": 0.0, "site_moments_μB": {"Mn": [4.2, -4.2], "Fe": [4.04, -4.04], "F1": [0.07, -0.07], "F3": [0.11, -0.11], "F4": [0.06, -0.06], "F5": [0.09, -0.09]}, "list_of_orders": [{"order": "the ground state's order (spins opposed in all of the Mn–Mn pairs at 3.26 Å, all of the Fe–Mn pairs at 3.29 Å, all of the Fe–Fe pairs at 3.60 Å and all of the Fe–Mn pairs at 3.75 Å)", "energy_meV_per_magnetic_atom": -29}, {"order": "spins opposed in all of the Mn–Mn pairs at 3.26 Å, none of the Fe–Mn pairs at 3.29 Å, all of the Fe–Fe pairs at 3.60 Å and all of the Fe–Mn pairs at 3.75 Å", "energy_meV_per_magnetic_atom": -27}, {"order": "spins opposed in none of the Mn–Mn pairs at 3.26 Å, all of the Fe–Mn pairs at 3.29 Å, all of the Fe–Fe pairs at 3.60 Å and half of the Fe–Mn pairs at 3.75 Å", "energy_meV_per_magnetic_atom": -23}, {"order": "Fe opposed to Mn (spins opposed in none of the Mn–Mn pairs at 3.26 Å, all of the Fe–Mn pairs at 3.29 Å, none of the Fe–Fe pairs at 3.60 Å and all of the Fe–Mn pairs at 3.75 Å)", "energy_meV_per_magnetic_atom": -11.1}, {"order": "parallel spins", "energy_meV_per_magnetic_atom": 0}]}, "structure": {"cell": {"a": 11.022, "b": 10.254, "c": 5.505, "beta": 119.86}, "sites": [["Ba", "4a", 0, 0.1819, 0], ["Mn", "4a", 0.1917, 0.4156, 0.6658], ["Fe", "4a", 0.3051, 0.1136, 0.8527], ["F", "4a", -0.0081, 0.3119, 0.5332], ["F", "4a", 0.0955, 0.4238, 0.2209], ["F", "4a", 0.1208, 0.0496, 0.7154], ["F", "4a", 0.249, 0.2673, 0.988], ["F", "4a", 0.2576, 0.2183, 0.5279], ["F", "4a", 0.3492, 0.4913, 0.6033], ["F", "4a", 0.3559, 0.0389, 0.2194]], "relaxed_in": "r²SCAN+U (U = 1.7 eV on Mn and 2.5 eV on Fe)", "starting_structure": "a calculated one from the Open Quantum Materials Database"}, "ground_state": {"method": "r²SCAN+U", "program": "dft", "energy_above_hull_meV_per_atom": 14}, "notes_on_the_results": {"notes": ["By their coarse meshes of k-points, the list's energies can be several meV off.", "The crystal's relaxation moved far from the starting structure.", "The crystal lies 14 meV per atom above another structure of this formula, a measured one (COD 1000498) in space group P2_1/c.", "Spins are opposed in all of the Mn–Mn pairs at 3.25 Å and in all of the Fe–Mn pairs at 3.31 Å.", "This is the lowest state found from 11 collinear starts. The list's distances and energies, per Mn or Fe atom, are from rougher runs with fewer k-points, on the structure relaxed from parallel spins. With the two compared states relaxed and with the full k-points, this state lies 31 meV per Mn or Fe atom below parallel spins. The list leaves out further states, from −22 up."]}}